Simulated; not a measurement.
{"formula": "VCr2Si6", "space_group": "C222", "property": "magnetic ground state among collinear orders", "method": {"name": "r²SCAN", "program": "dft", "known_error": "On metals of V to Ni other than oxides and halides in our tests, it told rightly whether a magnet has a net moment or is an antiferromagnet in 82 of 96, made strong magnets' net moments 14% too large on average, and gave moments to 13 of 22 that have no magnetic order. Its competing phases and elements may have used any of our builds. Put on one zero, their energies agreed within 0.13 meV per atom in nine of ten, but about one magnetic run in fifty ended in another state."}, "notes": ["The moments are spins alone, and a site's is that within a sphere whose radius is about 0.4 of its atom's shortest bond.", "Moments that are too large can reverse the polarisation's sign, as they do in iron.", "r²SCAN puts the magnetic metals Cr, Fe and Co too low in energy beside many of their compounds, so one that has been made can seem unstable, most of all where that element is among its competing phases.", "In our tests r²SCAN made most magnetic metals' net moments too large, a few by over half. A weak moment can be several times too large, and even a large one may not be real."], "caution": "Some of these results are doubtful; see the notes after them.", "values": {"magnetic_order": "ferromagnetic", "kind_of_order_is_decided_in_this_method": false, "net_moment_μB_per_formula_unit": 0.97, "magnetisation_T": 0.11, "site_moments_μB": {"V": 0.2, "Cr": 0.44}, "spin_polarisation_at_fermi_level_percent": -81, "list_of_orders": [{"order": "parallel spins", "energy_meV_per_magnetic_atom": 0}, {"order": "spins opposed in none of the Cr–Cr pairs at 3.03 Å, all at 4.35 Å and all at 4.79 Å (no moment on V)", "energy_meV_per_magnetic_atom": 3.5}, {"order": "spins opposed in all of the Cr–V pairs at 4.39 Å (0.5 μB on only half of the Cr)", "energy_meV_per_magnetic_atom": 10.0}, {"order": "spins opposed in all of the Cr–Cr pairs at 3.03 Å, all at 4.35 Å, none of the Cr–V pairs at 4.39 Å and none of the Cr–Cr pairs at 4.79 Å (0.3 μB on Cr)", "energy_meV_per_magnetic_atom": 10.2}]}, "structure": {"cell": {"a": 4.445, "b": 7.657, "c": 6.301}, "sites": [["V", "2a", 0, 0, 0], ["Cr", "4k", 0.25, 0.25, 0.6635], ["Si", "4g", 0, 0.3349, 0], ["Si", "8l", 0.2461, 0.4175, 0.334]], "relaxed_in": "r²SCAN", "starting_structure": "a calculated one from the Materials Project"}, "ground_state": {"method": "r²SCAN", "program": "dft", "energy_above_hull_meV_per_atom": 25}, "notes_on_the_results": {"notes": ["By their coarse meshes of k-points, the list's energies can be several meV off.", "The polarisation is averaged over about 0.1 eV, and is negative since it favours the minority spin.", "The magnetic order is undecided, since the lowest states are too close to rank with confidence. One of them has opposed spins and no net moment, and the values are for another. DFT often gives a metal weak moments that the real one lacks, so this one's may not be real.", "This is the lowest state found from 17 collinear starts. The list's distances and energies, per Cr, are from rougher runs with fewer k-points, on the structure relaxed from parallel spins. With the two compared states relaxed and with the full k-points, the best other state lies 3.6 meV per Cr higher. The list leaves out further states, from +11.0 up.", "It isn't a half-metal: the majority spin has a gap of 0.51 eV, but the Fermi level lies 0.05 eV below it."]}}